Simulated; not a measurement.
{"formula": "C9H15ClN2O3", "space_group": "P2_1", "property": "spin–orbit splittings at the band edges", "method": {"name": "r²SCAN with spin–orbit coupling", "program": "dft", "known_error": "In our tests on 11 semiconductors with no atom heavier than tellurium, r²SCAN's split-off energies were typically 5% under the measured ones (in Carrier and Wei, arXiv:cond-mat/0403409), while its gaps are usually too narrow, and its spin splittings have had only one test against measurement (Sakano et al., arXiv:1205.3005)."}, "notes": ["The bands, and so the gap, were made self-consistent with spin–orbit coupling, with no atom moved.", "Coordinates of k are in the reciprocal axes of the conventional cell.", "The remaining notes are on the crystal's structure and ground state.", "In a crystal of molecules, the gap in r²SCAN+rVV10 was typically 35 to 45% narrower than by G₀W₀ in our tests."], "values": {"r²SCAN_gap_without_the_coupling_eV": 3.85, "r²SCAN_gap_with_the_coupling_eV": 3.85, "valence_top_at": "zone-boundary point k = (0.5, 0, −0.5)", "conduction_bottom_at": "zone-boundary point k = (0.5, 0, −0.5)", "valence_spin_splitting_meV": 0, "valence_spin_splitting_coefficient_α_eV_Å": "under 0.05", "conduction_spin_splitting_meV": 0, "conduction_spin_splitting_coefficient_α_eV_Å": "under 0.05"}, "structure": {"cell": {"a": 7.298, "b": 5.874, "c": 13.477, "beta": 105.06}, "sites": [["C", "2a", 0.0108, 0, 0.2288], ["C", "2a", 0.108, 0.5873, 0.7002], ["C", "2a", 0.1095, 0.4461, 0.8772], ["C", "2a", 0.1304, 0.6052, 0.9563], ["C", "2a", 0.2059, 0.2391, 0.8989], ["C", "2a", 0.2265, 0.3949, 0.6717], ["C", "2a", 0.2448, 0.5607, 0.054], ["C", "2a", 0.321, 0.1922, 0.996], ["C", "2a", 0.3409, 0.3542, 0.0735], ["H", "2a", 0.0622, 0.7392, 0.5567], ["H", "2a", 0.0892, 0.8495, 0.2649], ["H", "2a", 0.0555, 0.7665, 0.942], ["H", "2a", 0.1027, 0.0408, 0.4385], ["H", "2a", 0.1102, 0.2943, 0.3839], ["H", "2a", 0.1142, 0.1321, 0.2245], ["H", "2a", 0.1978, 0.7291, 0.7361], ["H", "2a", 0.1901, 0.1114, 0.8389], ["H", "2a", 0.2599, 0.6858, 0.1148], ["H", "2a", 0.2949, 0.7218, 0.4626], ["H", "2a", 0.3768, 0.8892, 0.5534], ["H", "2a", 0.3954, 0.0314, 0.0128], ["H", "2a", 0.4247, 0.396, 0.2212], ["H", "2a", 0.4707, 0.532, 0.763], ["H", "2a", 0.4958, 0.2798, 0.6966], ["O", "2a", 0.1464, 0.2439, 0.6127], ["O", "2a", 0.2586, 0.8316, 0.5086], ["O", "2a", 0.4593, 0.3052, 0.1674], ["N", "2a", 0.0189, 0.1712, 0.3977], ["N", "2a", 0.4124, 0.403, 0.7149], ["Cl", "2a", 0.3413, 0.4893, 0.3506]], "relaxed_in": "r²SCAN+rVV10", "starting_structure": "a measured one from the Crystallography Open Database"}, "ground_state": {"method": "r²SCAN+rVV10", "program": "dft", "energy_above_hull_meV_per_atom": 122, "magnetic_order": "none"}, "notes_on_the_results": {"notes": ["Without the coupling, neither edge is a threefold level that lies clear of the other bands, so no split-off energy is given.", "Spins at the valence edge: the band's two branches lie within 1 meV of each other. Near the zone-boundary point k = (0.5, 0, −0.5) they have no splitting that is linear in k, or one with a coefficient under 0.05 eV Å.", "Spins at the conduction edge: the band's two branches lie within 1 meV of each other. Near the zone-boundary point k = (0.5, 0, −0.5) they have no splitting that is linear in k, or one with a coefficient under 0.05 eV Å."]}, "run_times": {"this_property": ["r²SCAN single point, 2 runs (60 atoms): 12 s (18 k-points) and 21 s (80 k-points) on 16 vCPUs (Intel Xeon).", "r²SCAN single point with band energies, 2 runs (60 atoms, 18 k-points): 21 s (bands at 11 k-points) and 41 s (bands at 56 k-points) on 16 vCPUs (Intel Xeon).", "r²SCAN+SOC single point with band energies (60 atoms, 18 k-points, with a search for the band edges over many further k-points): 4.2 min on 16 vCPUs (Intel Xeon).", "Together these used 93 vCPU-minutes."]}}